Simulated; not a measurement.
{"formula": "Sr5Al9", "space_group": "R-3m", "property": "shifts of the vibrations at Γ with pressure", "method": {"name": "harmonic modes at Γ, from force constants by perturbation theory in r²SCAN, in cells with 2% less and more volume, with the shape and atoms relaxed", "program": "The DFT code, with our own scripts for the modes and their slopes", "known_error": "In our only test on a metal, Sb, the slope was nearly twice the measured one, while in 14 insulators without moments, half of 62 measured slopes, all under 10 cm⁻¹ per GPa, were met within 0.4."}, "notes": ["A Grüneisen parameter is −d ln ν/d ln V, and a slope is that times the frequency over the bulk modulus, both at zero pressure and 0 K.", "In our tests, two codes' Grüneisen parameters differed by up to 0.15 for lines above 170 cm⁻¹, and mostly by up to 0.4 for those from 90 to 150, and none under 90 was compared. For a line near 90 cm⁻¹ that pressure softens fast, they were −5.9 and −4.4.", "In our tests on 20 non-magnetic metals in r²SCAN, 1.5 times the k-points along each axis changed the highest line's Grüneisen parameter by 3% or less in 18, and by 10 and 14% in the other two.", "The k-points can move a metal's low modes far: in our tests a denser mesh raised one by half in one metal, and made a large imaginary one real in another."], "caution": "Some of these results are doubtful; see the notes after them.", "structure": {"cell": {"a": 5.861, "c": 35.612}, "sites": [["Sr", "3a", 0, 0, 0], ["Sr", "6c", 0, 0, 0.1832], ["Sr", "6c", 0, 0, 0.283], ["Al", "3b", 0, 0, 0.5], ["Al", "6c", 0, 0, 0.3764], ["Al", "18h", 0.1632, 0.8368, 0.1011]], "relaxed_in": "r²SCAN", "starting_structure": "a measured one from the Crystallography Open Database"}, "values": {"highest_mode_slope_cm-1_per_GPa": 9.6, "highest_mode_gruneisen_parameter": 1.34, "least_gruneisen_parameter_of_modes_from_50_cm-1": 0.8, "modes": [{"frequency_cm-1": 66, "symmetry": "A2u", "allowed_in": "infrared", "gruneisen_parameter": 2.6, "slope_cm-1_per_GPa": 3.7, "kinetic_energy_and_motion": "Sr 93%"}, {"frequency_cm-1": 75, "symmetry": "Eg", "allowed_in": "Raman", "gruneisen_parameter": 0.8, "slope_cm-1_per_GPa": 1.2, "kinetic_energy_and_motion": "Sr 63%, Al 37%"}, {"frequency_cm-1": 82, "symmetry": "Eu", "allowed_in": "infrared", "gruneisen_parameter": 1.7, "slope_cm-1_per_GPa": 3.0, "kinetic_energy_and_motion": "Sr 93%"}, {"frequency_cm-1": 105, "symmetry": "A1g", "allowed_in": "Raman", "gruneisen_parameter": 1.5, "slope_cm-1_per_GPa": 3.4, "kinetic_energy_and_motion": "Sr 99%"}, {"frequency_cm-1": 113, "symmetry": "Eu", "allowed_in": "infrared", "gruneisen_parameter": 1.4, "slope_cm-1_per_GPa": 3.3, "kinetic_energy_and_motion": "Sr 94%"}, {"frequency_cm-1": 127, "symmetry": "Eg", "allowed_in": "Raman", "gruneisen_parameter": 1.1, "slope_cm-1_per_GPa": 3.0, "kinetic_energy_and_motion": "Sr 92%"}, {"frequency_cm-1": 128, "symmetry": "A1g", "allowed_in": "Raman", "gruneisen_parameter": 1.1, "slope_cm-1_per_GPa": 3.0, "kinetic_energy_and_motion": "Sr 99%"}, {"frequency_cm-1": 130, "symmetry": "A2u", "allowed_in": "infrared", "gruneisen_parameter": 1.1, "slope_cm-1_per_GPa": 3.2, "kinetic_energy_and_motion": "Sr 98%"}, {"frequency_cm-1": 149, "symmetry": "Eg", "allowed_in": "Raman", "gruneisen_parameter": 1.8, "slope_cm-1_per_GPa": 5.8, "kinetic_energy_and_motion": "Al 71%, Sr 29%"}, {"frequency_cm-1": 150, "symmetry": "Eu", "allowed_in": "infrared", "gruneisen_parameter": 1.7, "slope_cm-1_per_GPa": 5.5, "kinetic_energy_and_motion": "Al 72%, Sr 28%"}, {"frequency_cm-1": 157, "symmetry": "A2u", "allowed_in": "infrared", "gruneisen_parameter": 1.7, "slope_cm-1_per_GPa": 5.9, "kinetic_energy_and_motion": "Al 64%, Sr 36%"}, {"frequency_cm-1": 165, "symmetry": "A1g", "allowed_in": "Raman", "gruneisen_parameter": 1.5, "slope_cm-1_per_GPa": 5.3, "kinetic_energy_and_motion": "Al 99%"}, {"frequency_cm-1": 173, "symmetry": "Eu", "allowed_in": "infrared", "gruneisen_parameter": 1.17, "slope_cm-1_per_GPa": 4.4, "kinetic_energy_and_motion": "Al 95%"}, {"frequency_cm-1": 176, "symmetry": "Eg", "allowed_in": "Raman", "gruneisen_parameter": 1.08, "slope_cm-1_per_GPa": 4.2, "kinetic_energy_and_motion": "Al 96%"}, {"frequency_cm-1": 195, "symmetry": "A2u", "allowed_in": "infrared", "gruneisen_parameter": 2.08, "slope_cm-1_per_GPa": 8.8, "kinetic_energy_and_motion": "Al 93%"}, {"frequency_cm-1": 202, "symmetry": "A2g", "allowed_in": "neither Raman nor infrared", "gruneisen_parameter": 1.14, "slope_cm-1_per_GPa": 5.0, "kinetic_energy_and_motion": "Al 100%"}, {"frequency_cm-1": 203, "symmetry": "A1u", "allowed_in": "neither Raman nor infrared", "gruneisen_parameter": 1.12, "slope_cm-1_per_GPa": 4.9, "kinetic_energy_and_motion": "Al 100%"}, {"frequency_cm-1": 203, "symmetry": "Eu", "allowed_in": "infrared", "gruneisen_parameter": 1.55, "slope_cm-1_per_GPa": 6.9, "kinetic_energy_and_motion": "Al 96%"}, {"frequency_cm-1": 206, "symmetry": "Eg", "allowed_in": "Raman", "gruneisen_parameter": 1.89, "slope_cm-1_per_GPa": 8.4, "kinetic_energy_and_motion": "Al 90%"}, {"frequency_cm-1": 214, "symmetry": "Eu", "allowed_in": "infrared", "gruneisen_parameter": 1.78, "slope_cm-1_per_GPa": 8.3, "kinetic_energy_and_motion": "Al 89%"}, {"frequency_cm-1": 237, "symmetry": "A1g", "allowed_in": "Raman", "gruneisen_parameter": 2.07, "slope_cm-1_per_GPa": 10.7, "kinetic_energy_and_motion": "Al 99%"}, {"frequency_cm-1": 251, "symmetry": "A2u", "allowed_in": "infrared", "gruneisen_parameter": 1.98, "slope_cm-1_per_GPa": 10.8, "kinetic_energy_and_motion": "Al 100%"}, {"frequency_cm-1": 265, "symmetry": "Eu", "allowed_in": "infrared", "gruneisen_parameter": 1.15, "slope_cm-1_per_GPa": 6.6, "kinetic_energy_and_motion": "Al 99%"}, {"frequency_cm-1": 266, "symmetry": "Eg", "allowed_in": "Raman", "gruneisen_parameter": 1.14, "slope_cm-1_per_GPa": 6.6, "kinetic_energy_and_motion": "Al 99%"}, {"frequency_cm-1": 325, "symmetry": "A1g", "allowed_in": "Raman", "gruneisen_parameter": 1.34, "slope_cm-1_per_GPa": 9.5, "kinetic_energy_and_motion": "Al 99%"}, {"frequency_cm-1": 329, "symmetry": "A2u", "allowed_in": "infrared", "gruneisen_parameter": 1.34, "slope_cm-1_per_GPa": 9.6, "kinetic_energy_and_motion": "Al 99%"}], "bulk_modulus_GPa": 46, "percent_change_of_axes_for_1_percent_of_volume": {"a": 0.33, "c": 0.34}}, "ground_state": {"method": "r²SCAN", "program": "dft", "energy_above_hull_meV_per_atom": 0, "magnetic_order": "none"}, "notes_on_the_results": {"notes": ["If it's really a metal, free electrons largely hide the infrared lines.", "A separate calculation of its harmonic spectrum, by frozen waves, found no imaginary mode at its own wavevectors."]}, "run_times": {"this_property": ["r²SCAN relaxation in a fixed cell, 5 runs (14 atoms, 338 k-points): from 7 s (1 step) to 24 s (4 steps) on 16 vCPUs (AMD EPYC), summing to 70 s.", "r²SCAN DFPT Γ-point phonons with their ground state, 3 runs (14 atoms, 338 k-points): 26 to 30 min each on 16 vCPUs (AMD EPYC), summing to 86 min.", "Together these used 23 vCPU-hours."]}}